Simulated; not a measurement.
{"film": "Al3Ta", "face": "Al₃Ta(110)", "precursor": "TaF5", "co_reactants": ["AlH3(N(CH3)3)"], "about": "A calculated cycle of thermal atomic layer deposition (ALD), in growth on one face of the film itself, so it says nothing of nucleation on another material. Its values are calculated, and use a measurement only where they say so. The precursor and the process may never have been tried, and volatility wasn't calculated. * marks an adsorbed species, (g) a gas and (s) a solid. Formulas show which atoms are joined, and no multiple bonds.", "caveat": "In rev-vdW-DF2's tests of this slab with Cl, CO and an adatom, a finer k-mesh than the energies' moved an energy of adsorption by up to 0.01 eV (0.7%), a wider cell (where the site was the same) by 0.01 eV (0.6%), and more held layers by 0.04 eV (2.3%), where the percentages are of those energies' mean size.", "series": ["Thermal ALD on Al₃Ta(110) with AlH3(N(CH3)3), in which the metal's precursor changes", "Thermal ALD on Al₃Ta(110) from TaF5, in which the co-reactant changes", "Thermal ALD from TaF5 and AlH3(N(CH3)3), in which the film or its face changes"], "conditions": "Single TaF5 units are in equilibrium with larger molecules, which are taken to land as such units with no barrier.", "method": {"slab": "The slab was cut from the crystal at rev-vdW-DF2's lattice (a = 3.846, c = 8.550 Å), and is 8.1 Å thick, with its lowest 57% of atoms held and Al outermost. In rev-vdW-DF2 it had the lowest surface energy of 23 endings of 9 low-index faces that aren't polar, each in its smallest cell, at chemical potentials midway between those of the film's equilibria with its two neighbouring solids.", "dft": "Plane-wave PAW DFT in our DFT code. Each adsorbed fragment and each step was calculated alone on a slab about 11 to 14 Å wide. Learned potentials proposed poses and paths, and rev-vdW-DF2 gave the structures and the adsorbates' harmonic vibrations. r²SCAN+rVV10, optB88-vdW and RPBE are single points on those. optB88-vdW is close kin to rev-vdW-DF2, so their agreement shows little. RPBE has no dispersion, and can leave a molecule unbound on those structures, which acts as a false barrier to its landing, so its kinetics means little for bulky precursors.", "network": "The steps were listed by rule: the loss of each ligand, the scissions of small fragments, chosen transfers of H and of ligands, and the ways to volatile products. A step outside that list may be faster. A metal complex or silane that any of our cycles doses is taken only in the pose in which it lands, even where a step makes it on the face. Some have a form that is lower by 0.2 to about 2 eV, so such a step can be far too slow. A larger ligand breaks down only by the one or two routes that a rough search with the learned potential PET-MAD found easiest, and takes H in one order. That choice matters: for one Ru precursor, adding other cycles' carbon fragments cut the growth 7 to 600 times, and the precursor's own deposition thousands of times. The co-reactant by itself runs on all this cycle's steps, which depend on the precursor's ligands, so its own deposit, and whether growth counts as self-limited, can differ greatly between cycles on one face.", "rates": "Harmonic transition-state theory, on the adsorbates' own modes less a saddle's lowest, with those under 50 cm⁻¹ raised to that, and ideal gases with their full entropy. There's no tunnelling, and equivalent paths count once. Diffusion and a molecule's landing in its adsorbed state are assumed to have no barrier. An atom joins or leaves a solid, with no barrier, as a bare adatom. On a flat face a lone one usually lies well above the solid, so the last ligand may leave more easily at a real step or island. A metal atom can also do so with one of the face's O, as at a kink, and in a further run with one halogen. Either can give etching, which may or may not be real. Where DFT's layers of a compound film's own elements, or of Al or Zn, gather into islands, atoms also pass straight between those and the solids, which can speed etching as well as growth, though a step's values are a lone adatom's. Other atoms first have to leave theirs.", "simulation": "Our own mean-field rate equations, with 15 sites a nm² and nothing fitted to measurements, ran from the clean face for up to 100 cycles. Residues can go on building up for thousands, so even a growth that isn't marked as still changing may later fall, or stop. By-products never return, one with a metal, Si or B but no C or H leaves no faster than its vapour pressure in that functional allows (where it isn't also a reactant, and the calculated solids and 100 Pa of O2 can make it up; RPBE's is often many powers of ten above the others', and can give false etching), and the face keeps its structure. In a cycle, residues stay on top and block the face, and a solid that their chemical potentials favour is only noted. The precursor was also run by itself, on the steps that all its cycles on this face share, and once more with its metal's carbides, nitrides, oxides and phosphides free to grow and one atomic layer of the film within reach. Any carbon of its own can also become graphite, with no barrier, in a third such run, and in no other. In those three its own O, and its N except on a nitride, are crowded as its other fragments are. No other solid has a surface of its own, so the model can miss the growth of an oxide that ends a real window. The cycles ended sooner only where they repeated exactly, or were very slow to integrate. Any others are marked as still changing if their deposit varied by over 5% plus 0.005 atoms a nm² in the last 30, unless they swing. A swing's mean can depend on the time steps. The metal and each calculated compound of the film's two elements can grow, with no barrier to nucleation or to mixing, though a bare metal atom reaches a compound only through its pure solid, and one atomic layer of the earlier film can react in each cycle, or in the whole of a reactant's run by itself. Many windows rest on that depth. Bare foreign adatoms that are under 1e-20 a site name no solid, unless the face also holds islands of them, or bare carbon chains.", "crowding": "A fragment's binding weakens as in DFT's layers of it, or of one with the same two or more atoms other than H, and steeply beyond the densest, which a small cell can make too sharp for a large ligand. Any other, and NH3, is raised by the layer's spreading pressure times its van der Waals footprint, and if it's volatile by at most its binding. Any attraction in DFT's layers is left out, unless single atoms gather into islands. A gas with a calculated vapour pressure counts as volatile above 1e-4 Pa, a sharp switch that can itself start or stop the growth. Only this cycle's own layers lend their curves, so another cycle on this face may crowd the same fragment differently. A molecule that may lie on top of the layer takes almost no room, so one that evaporates slowly can pile up past a layer. A metal complex's saddle is raised as its reactants are, and any other by the mean of its two sides. There are no hydrogen bonds between unlike species, so NH3 and H2O are hindered too much. In 5678 of our rev-vdW-DF2 calculations of a fragment or a saddle in a layer of another, made after this rule was chosen, the mean rise was 0.52 eV, and 0.80 eV by this rule, whose mean error was 0.50 eV (77% of the rises' mean size). 40% of those layers were of O, CO, Cl or F, and 75% on pure metals. A full layer can jam, since a step's products need their whole size in it, which can give a false lack of growth. Growth can be very sensitive to those sizes: making one residue 7% smaller cut one cycle's a hundredfold, and giving fragments that differ only in H their own sizes, in place of one, moved some onsets by over 200 K, in several functionals alike. The model also assumes that H crowds only H, that bare metal atoms crowd only each other, that a co-reactant's own O, N, halogen, Si, B, Al or Zn species crowd only each other (but for O beside a halide or oxide precursor), and that all the rest crowd each other. In DFT's layers those groups do crowd each other. The assumption stands in for a real layer's defects and for reactions on top of it, so the groups' amounts can add up to more than a real face holds. One further run has a single group. Where a layer was calculated in two cells, and its lone fragment binds more strongly in the wider one than in the narrower, that gain is left out, as is any smaller repulsion. Once off its Al, the alane's amine is crowded with the precursor's residues, on its own layer's curve, but is raised by at most its binding."}, "checks_against_measurements": ["This model missed our pass mark against published processes (70% of each outcome right, and temperatures within 50 K, better than guessing their median and 75% in order). So did an earlier version, whose cases guided its changes. It ran at its own doses, on flat faces, and is fitted to no case, but wasn't built blind to any. Growth counted, self-limited or not, at any temperature that the paper tried, unless one foreign solid stayed favoured. The figures are rev-vdW-DF2's. Its new cases are too few for a pass. Of 6 processes that grew the metal, it grew it in 3, but all of those are just old cases with one more dose. In 6 that grew an oxide or a nitride, it grew no metal, but nothing else either. For 7 precursors, its temperatures of decomposition were a mean 219 K from the published ones (42% of the absolute temperature; +162 K with its sign), or 120 K (23%; +40 K) if their carbon can become graphite, against 85 K for guessing their median. Many of the published ones are only upper bounds, and one is disputed. On the old cases, which are no test of the changes, it grew the metal in 19 of the 24 that did (RPBE in 4, and rev-vdW-DF2 in 2 if every adsorbate crowds every other), and wrongly in 3 of the 11 that didn't. It was off by 78 K (16%; +58 K) in 18 lowest reported temperatures of growth, against 47 K for guessing, and by 267 K (50%; +255 K) in 8 of decomposition, or 126 K (24%; +37 K) with graphite, against 86 K. Temperatures outside 50 to 650 °C count as those ends, and without graphite 9 of the 15 precursors didn't decompose below 650 °C. Most of the processes that grew the metal burn the ligands of Ru, Rh or Ir, and none confirms the model's growth from a chloride, or of a silicide or an aluminide.", "Against the tabulated enthalpies of 26 whole reactions of 12 precursors (halides, carbonyls and RuO₄), for each molecule of precursor, the mean absolute error was 1.57 eV (47% of the mean size) in rev-vdW-DF2, 1.59 (47%) in r²SCAN+rVV10, 1.94 (57%) in optB88-vdW and 1.76 (52%) in RPBE. Every one was too far uphill in every method, so the methods' spread doesn't show this error. VASP repeated three of them in all but RPBE, and was a further 0.05 to 0.36 eV uphill (2% to 13% of the error). In rev-vdW-DF2, 93 differences between them of over 0.3 eV (5.1 on average) were 15% off, and 95% had the right sign. So rev-vdW-DF2 missed our pass mark (0.5 eV and 15%). For 3 that burn two precursors' ligands, the mean absolute error was 5.53 eV (8.9% of the mean size) in rev-vdW-DF2, 4.46 (7.1%) in r²SCAN+rVV10, 5.67 (9.1%) in optB88-vdW and 4.88 (7.8%) in RPBE. So rev-vdW-DF2 missed our pass mark (the same).", "Against 15 barriers of small molecules on Ru, Rh, Ir and NiAl, derived from measurements (three are those of functionals that match molecular beams, one of them RPBE), the mean absolute error was 0.41 eV (46% of the mean size) in rev-vdW-DF2, 0.50 (55%) in r²SCAN+rVV10, 0.35 (39%) in optB88-vdW and 0.16 (18%) in RPBE. On average rev-vdW-DF2 put the 7 from the gas 0.56 eV (77%) too low, the 5 splittings on the surface 0.29 eV (31%) too low and the 3 recombinations 0.28 eV (22%) too high. In rev-vdW-DF2, 29 differences between them of over 0.2 eV (0.87 on average) were 58% off, and 86% had the right sign. So rev-vdW-DF2 missed our pass mark (0.2 eV and 25%, with differences under 50% off and 85% right in sign). RPBE met it. Trends between faces are barely tested. No measured case had a halogen, a precursor or a large ligand, or was on Mo or a silicide.", "Against 9 binding energies of H, O and small molecules on Ru, Rh and Ir, derived from measurements, the mean absolute error was 0.33 eV (29% of the mean size) in rev-vdW-DF2, 0.49 (43%) in r²SCAN+rVV10, 0.33 (29%) in optB88-vdW and 0.29 (25%) in RPBE. In rev-vdW-DF2, all of them were too strong. RPBE's error is mostly that of NH₃ and two alkanes, which it binds too weakly or not at all. So rev-vdW-DF2 missed our pass mark (0.2 eV and 25%, with differences under 50% off and 85% right in sign). Trends between faces are barely tested. No measured case had a halogen, a precursor or a large ligand, or was on Mo or a compound."], "this_network": {"fragments": 66, "steps": {"with a saddle": 103, "with an estimated top": 2, "dropped, since a fragment of theirs falls apart by itself": 1}, "layers": 16}, "how_steps_are_given": "All are for the bare face, and count from reactants that lie apart, so crowding changes them. A rate is the constant times each reactant's coverage, and a landing's is for one site at its dose's pressure. The bonds and the prefactor are rev-vdW-DF2's, and the prefactor goes with the electronic barrier at 300 °C. The lists of fastest steps rank only scissions, chosen transfers and desorption, and not additions or most other reverse steps, which may be faster.", "cycle": {"simulation": "rev-vdW-DF2's at 100 °C", "outcome": "growth, off the film's composition, with solid AlF3 favoured; the co-reactant by itself, from the clean face, goes on depositing its own metal", "its last cycle's balance for each Ta atom, to two figures, without traces but with side reactions, which an endless supply of gas can make huge": "83 AlH3(N(CH3)3)(g) + 0.059 [TaF5]2(g) + 0.88 TaF5(g) → Al3Ta(s) + 78 Al(s) + 2.5 AlHF2(g) + 83 N(CH3)3(g) + 120 H2(g)", "route": "One closed route along that cycle's net flows, for one unit of Al3Ta. Others run beside it, so its net reaction needn't be the balance.", "net": {"reaction": "11/2 AlH3(N(CH3)3)(g) + TaF5(g) → Al3Ta(s) + 5/2 AlHF2(g) + 11/2 N(CH3)3(g) + 7 H2(g)", "electronic energy, and free energy at 200, 300 and 400 °C with each gas at 1 bar, in eV": {"rev-vdW-DF2": [-1.35, -6.77, -7.81, -8.86], "r²SCAN+rVV10": [-1.09, -6.51, -7.55, -8.6], "optB88-vdW": [-0.55, -5.96, -7.0, -8.05], "RPBE": [-2.33, -7.74, -8.78, -9.83]}, "agreement": "The functionals agree on the sign at 300 °C, where they differ by up to 1.78 eV, or 23% of its mean size.", "by_other_methods": {"about": "Enthalpy at 298 K, partly from measurement. The gases and the solid's free atoms are in each method, in Gaussians, with rev-vdW-DF2's vibrations. The atoms condense by their elements' measured enthalpies of sublimation (CRC Handbook, 2000), and a compound forms from its elements in rev-vdW-DF2. It has no spin–orbit coupling, whose lowering of a heavy atom would put deposition further downhill. No rate or simulation uses it. Against the tabulated enthalpies of 12 reductions of gaseous halides and oxides by H₂, the mean absolute error was 0.46 eV (20% of the mean size) in ωB97M-V, 0.55 (23%) in ωB97M(2) and 0.35 (15%) in CCSD(T). So ωB97M-V missed our pass mark (0.5 eV and 15%). On the 26 reactions by which the slabs' methods were checked, the mean absolute error was 0.72 eV (21% of the mean size) in ωB97M-V, 0.85 (25%) in ωB97M(2) and 0.32 (9.4%) in CCSD(T). On the 3 that burn ligands, the mean absolute error was 1.68 eV (2.7% of the mean size) in ωB97M-V, 1.68 (2.7%) in ωB97M(2) and 0.32 (2.1%) in CCSD(T) (on the 1 that gave a value). No scored case had Rh or Ir.", "enthalpy_at_25_°C_eV": {"CCSD(T)": -1.29, "ωB97M-V": -1.13, "ωB97M(2)": -0.81}}}, "doses": [{"dose": "TaF5", "sum": "TaF5(g) + 11/4 AlH2F* + TaF2* + 3 Al* → Al3Ta(s) + TaF4* + 5/2 AlHF2(g) + 1/4 AlF3* + 3/2 H2(g)", "steps": [{"step": "TaF5(g) → TaF5*", "rev-vdW-DF2": [-2.21, 0.0, 3.7, 3.6, 3.6], "r²SCAN+rVV10": [-2.57, 0.0, 3.5, 3.6, 3.6], "optB88-vdW": [-2.34, 0.0, 3.7, 3.6, 3.6], "RPBE": [-0.88, 0.0, 3.7, 3.6, 3.6]}, {"step": "TaF5* → TaF4* + F*", "rev-vdW-DF2": [-0.12, 0.11, 11.8, 12.0, 12.1], "r²SCAN+rVV10": [-0.01, 0.14, 11.4, 11.7, 11.9], "optB88-vdW": [-0.1, 0.12, 11.7, 11.9, 12.1], "RPBE": [-0.25, 0.07, 12.2, 12.3, 12.4], "bonds_at_the_saddle": "Ta–F 2.45 Å", "log10_prefactor": 13.0}, {"step": "AlH2F* → AlHF* + H*", "times": "11/4", "rev-vdW-DF2": [0.66, 0.66, 6.7, 7.9, 8.8], "r²SCAN+rVV10": [0.72, 0.72, 6.0, 7.4, 8.4], "optB88-vdW": [0.68, 0.68, 6.4, 7.7, 8.7], "RPBE": [0.66, 0.66, 6.7, 8.0, 8.9], "bonds_at_the_saddle": "Al–H 2.60 Å", "log10_prefactor": 13.7}, {"step": "TaF2* → TaF* + F*", "note": "Its top is the highest of several saddles.", "rev-vdW-DF2": [0.22, 0.65, 5.6, 6.8, 7.7], "r²SCAN+rVV10": [0.25, 0.79, 4.1, 5.6, 6.6], "optB88-vdW": [0.19, 0.61, 6.1, 7.2, 8.0], "RPBE": [0.18, 0.77, 4.4, 5.8, 6.8], "bonds_at_the_saddle": "Ta–F 2.77 Å", "log10_prefactor": 12.5}, {"step": "TaF* → Ta* + F*", "rev-vdW-DF2": [0.64, 0.94, 2.5, 4.2, 5.5], "r²SCAN+rVV10": [0.88, 1.2, -0.3, 1.9, 3.5], "optB88-vdW": [0.62, 0.9, 2.9, 4.5, 5.7], "RPBE": [0.83, 1.13, 0.5, 2.6, 4.1], "bonds_at_the_saddle": "Ta–F 3.05 Å", "log10_prefactor": 12.5}, {"step": "AlHF* + F* → AlHF2*", "times": "11/4", "rev-vdW-DF2": [-0.74, 0.0, 13.0, 13.1, 13.0], "r²SCAN+rVV10": [-0.83, 0.0, 13.0, 13.0, 12.9], "optB88-vdW": [-0.76, 0.0, 13.0, 13.1, 13.1], "RPBE": [-0.71, 0.0, 13.0, 12.9, 12.9], "bonds_at_the_saddle": "Al–F 2.63 Å", "log10_prefactor": 13.1}, {"step": "AlHF2* → AlF2* + H*", "times": "1/4", "rev-vdW-DF2": [0.75, 0.75, 5.9, 7.3, 8.3], "r²SCAN+rVV10": [0.8, 0.8, 5.3, 6.8, 7.9], "optB88-vdW": [0.79, 0.79, 5.4, 6.9, 8.0], "RPBE": [0.65, 0.65, 6.9, 8.1, 9.0], "bonds_at_the_saddle": "Al–H 2.64 Å", "log10_prefactor": 13.9}, {"step": "AlHF2* → AlHF2(g)", "times": "5/2", "rev-vdW-DF2": [2.09, 2.09, -4.3, -0.6, 2.0], "r²SCAN+rVV10": [2.39, 2.39, -7.5, -3.2, -0.2], "optB88-vdW": [2.1, 2.1, -4.3, -0.6, 2.0], "RPBE": [1.55, 1.55, 1.5, 4.2, 6.1], "log10_prefactor": 17.8}, {"step": "AlF2* + F* → AlF3*", "times": "1/4", "rev-vdW-DF2": [-0.81, 0.0, 13.0, 13.1, 13.0], "r²SCAN+rVV10": [-0.92, 0.0, 13.0, 13.1, 13.0], "optB88-vdW": [-0.83, 0.0, 13.0, 13.1, 13.1], "RPBE": [-0.76, 0.0, 12.9, 12.8, 12.8], "bonds_at_the_saddle": "Al–F 2.55 Å", "log10_prefactor": 13.1}, {"step": "Ta* → Ta(s)", "reaction_energy_eV": {"rev-vdW-DF2": -2.2, "r²SCAN+rVV10": -2.41, "optB88-vdW": -2.14, "RPBE": -2.03}}, {"step": "1/3 Ta(s) + Al* → 1/3 Al3Ta(s)", "times": "3", "reaction_energy_eV": {"rev-vdW-DF2": -0.67, "r²SCAN+rVV10": -0.83, "optB88-vdW": -0.65, "RPBE": -0.67}}, {"step": "TaF4* + H* → TaHF4*", "times": "3/2", "rev-vdW-DF2": [-0.3, 0.0, 12.4, 12.4, 12.4], "r²SCAN+rVV10": [-0.38, 0.0, 12.9, 12.8, 12.8], "optB88-vdW": [-0.32, 0.01, 12.3, 12.3, 12.3], "RPBE": [-0.26, 0.01, 12.3, 12.4, 12.4], "bonds_at_the_saddle": "Ta–H 2.48 Å", "log10_prefactor": 12.4}, {"step": "TaHF4* + H* → TaF4* + H2*", "times": "3/2", "rev-vdW-DF2": [0.12, 0.65, 5.7, 7.0, 7.9], "r²SCAN+rVV10": [0.22, 0.65, 5.7, 7.0, 7.9], "optB88-vdW": [0.15, 0.69, 5.3, 6.7, 7.6], "RPBE": [-0.02, 0.62, 6.1, 7.3, 8.2], "bonds_at_the_saddle": "Ta–H 1.92 Å, H–H 0.94 Å", "log10_prefactor": 12.8}, {"step": "H2* → H2(g)", "times": "3/2", "rev-vdW-DF2": [0.06, 0.06, 11.6, 11.5, 11.5], "r²SCAN+rVV10": [0.05, 0.05, 11.6, 11.5, 11.5], "optB88-vdW": [0.07, 0.07, 11.5, 11.4, 11.4], "RPBE": [-0.01, 0.0, 12.3, 12.1, 12.0], "log10_prefactor": 12.0}]}, {"dose": "AlH3(N(CH3)3)", "sum": "11/2 AlH3(N(CH3)3)(g) + TaF4* + 1/4 AlF3* → 11/4 AlH2F* + TaF2* + 3 Al* + 11/2 N(CH3)3(g) + 11/2 H2(g)", "steps": [{"step": "AlH3(N(CH3)3)(g) → AlH3(N(CH3)3)*", "times": "11/2", "rev-vdW-DF2": [-1.6, 0.0, 4.9, 4.9, 4.9], "r²SCAN+rVV10": [-1.83, 0.0, 4.9, 4.9, 4.9], "optB88-vdW": [-1.53, 0.0, 4.9, 4.9, 4.9], "RPBE": [-0.76, 0.0, 4.9, 4.9, 4.9]}, {"step": "AlH3(N(CH3)3)* → AlH3* + N(CH3)3*", "times": "11/2", "rev-vdW-DF2": [-0.23, 0.57, 7.3, 8.3, 9.1], "r²SCAN+rVV10": [-0.2, 0.7, 6.0, 7.3, 8.1], "optB88-vdW": [-0.26, 0.55, 7.6, 8.6, 9.3], "RPBE": [-0.22, 0.46, 8.5, 9.3, 9.9], "bonds_at_the_saddle": "Al–N 2.75 Å", "log10_prefactor": 13.4}, {"step": "N(CH3)3* → N(CH3)3(g)", "times": "11/2", "rev-vdW-DF2": [1.08, 1.08, 6.1, 7.9, 9.1], "r²SCAN+rVV10": [1.17, 1.17, 5.2, 7.2, 8.5], "optB88-vdW": [1.14, 1.14, 5.6, 7.4, 8.7], "RPBE": [0.29, 0.29, 13.0, 13.1, 13.1], "log10_prefactor": 17.4}, {"step": "AlF3* → AlF2* + F*", "times": "1/4", "rev-vdW-DF2": [0.81, 0.81, 5.1, 6.6, 7.6], "r²SCAN+rVV10": [0.92, 0.92, 3.9, 5.7, 6.8], "optB88-vdW": [0.83, 0.83, 4.8, 6.4, 7.5], "RPBE": [0.76, 0.76, 5.4, 6.8, 7.7], "bonds_at_the_saddle": "Al–F 2.55 Å", "log10_prefactor": 13.7}, {"step": "TaF4* → TaF3* + F*", "rev-vdW-DF2": [0.27, 0.52, 7.1, 8.1, 8.7], "r²SCAN+rVV10": [0.38, 0.6, 6.2, 7.3, 8.1], "optB88-vdW": [0.24, 0.49, 7.3, 8.3, 8.9], "RPBE": [0.22, 0.47, 7.6, 8.5, 9.1], "bonds_at_the_saddle": "Ta–F 2.75 Å", "log10_prefactor": 12.6}, {"step": "TaF3* → TaF2* + F*", "rev-vdW-DF2": [0.27, 0.36, 9.3, 9.9, 10.4], "r²SCAN+rVV10": [0.36, 0.46, 8.3, 9.1, 9.7], "optB88-vdW": [0.3, 0.36, 9.3, 9.9, 10.4], "RPBE": [-0.01, 0.27, 10.2, 10.7, 11.1], "bonds_at_the_saddle": "Ta–F 2.82 Å", "log10_prefactor": 13.1}, {"step": "AlH3* + F* → AlH3F*", "times": "11/2", "note": "Its top isn't a converged saddle, but is held where a learned potential's was.", "rev-vdW-DF2": [-0.02, 0.19, 10.7, 11.1, 11.3], "r²SCAN+rVV10": [-0.06, 0.21, 10.5, 10.9, 11.1], "optB88-vdW": [0.0, 0.18, 10.8, 11.1, 11.3], "RPBE": [0.03, 0.2, 10.6, 10.9, 11.2], "log10_prefactor": 12.7}, {"step": "AlH3F* → AlH2F* + H*", "times": "11/2", "note": "Its top isn't a converged saddle, but is held where a learned potential's was.", "rev-vdW-DF2": [0.07, 0.07, 12.8, 13.0, 13.1], "r²SCAN+rVV10": [0.1, 0.1, 12.5, 12.8, 13.0], "optB88-vdW": [0.05, 0.05, 12.9, 13.1, 13.1], "RPBE": [0.04, 0.04, 13.0, 13.1, 13.1], "log10_prefactor": 13.6}, {"step": "AlH2F* → AlHF* + H*", "times": "11/4", "values": "as above"}, {"step": "AlF2* + H* → AlHF2*", "times": "1/4", "rev-vdW-DF2": [-0.75, 0.0, 13.0, 13.1, 13.1], "r²SCAN+rVV10": [-0.8, 0.0, 13.0, 13.1, 13.1], "optB88-vdW": [-0.79, 0.0, 13.0, 13.1, 13.1], "RPBE": [-0.65, 0.0, 13.0, 13.1, 13.1], "bonds_at_the_saddle": "Al–H 2.64 Å", "log10_prefactor": 13.1}, {"step": "AlHF2* → AlHF* + F*", "times": "1/4", "rev-vdW-DF2": [0.74, 0.74, 5.8, 7.2, 8.1], "r²SCAN+rVV10": [0.83, 0.83, 4.8, 6.3, 7.3], "optB88-vdW": [0.76, 0.76, 5.5, 7.0, 8.0], "RPBE": [0.71, 0.71, 6.1, 7.3, 8.2], "bonds_at_the_saddle": "Al–F 2.63 Å", "log10_prefactor": 13.7}, {"step": "AlHF* → AlF* + H*", "times": "3", "rev-vdW-DF2": [0.71, 0.71, 6.4, 7.8, 8.8], "r²SCAN+rVV10": [0.84, 0.84, 5.1, 6.7, 7.9], "optB88-vdW": [0.74, 0.74, 6.1, 7.6, 8.6], "RPBE": [0.51, 0.51, 8.5, 9.3, 9.9], "bonds_at_the_saddle": "Al–H 2.45 Å", "log10_prefactor": 14.1}, {"step": "AlF* → Al* + F*", "times": "3", "rev-vdW-DF2": [-0.22, 0.05, 11.6, 11.7, 11.8], "r²SCAN+rVV10": [-0.21, 0.16, 10.4, 10.7, 10.9], "optB88-vdW": [-0.23, 0.03, 11.9, 11.9, 11.9], "RPBE": [-0.07, 0.2, 10.0, 10.4, 10.6], "bonds_at_the_saddle": "Al–F 2.45 Å", "log10_prefactor": 12.2}, {"step": "TaF4* + H* → TaHF4*", "times": "11/2", "values": "as above"}, {"step": "TaHF4* + H* → TaF4* + H2*", "times": "11/2", "values": "as above"}, {"step": "H2* → H2(g)", "times": "11/2", "values": "as above"}]}]}, "competing_reactions": {"fastest_steps_of_each_reactant_and_ligand": {"TaF5*": [{"step": "TaF5* + AlH2* → TaF4* + AlH2F*", "rev-vdW-DF2": [-0.77, 0.07, 12.1, 12.2, 12.3], "r²SCAN+rVV10": [-0.73, 0.1, 11.8, 12.0, 12.1], "optB88-vdW": [-0.77, 0.07, 12.1, 12.3, 12.3], "RPBE": [-0.87, 0.05, 12.3, 12.4, 12.5], "bonds_at_the_saddle": "Ta–F 2.62 Å, F–Al 2.70 Å", "log10_prefactor": 12.8}, {"step": "TaF5* → TaF4* + F*", "values": "as above"}, {"step": "TaF5* + AlH3* → AlH3F* + TaF4*", "rev-vdW-DF2": [-0.15, 0.41, 9.2, 10.0, 10.5], "r²SCAN+rVV10": [-0.07, 0.48, 8.5, 9.3, 9.9], "optB88-vdW": [-0.1, 0.42, 9.2, 9.9, 10.4], "RPBE": [-0.23, 0.34, 9.9, 10.5, 11.0], "bonds_at_the_saddle": "Ta–F 2.99 Å, F–Al 2.51 Å", "log10_prefactor": 13.6}, {"step": "TaF5* → TaF5(g)", "rev-vdW-DF2": [2.21, 2.21, -4.7, -0.7, 2.0], "r²SCAN+rVV10": [2.57, 2.57, -8.5, -3.9, -0.7], "optB88-vdW": [2.34, 2.34, -6.1, -1.9, 1.0], "RPBE": [0.88, 0.88, 9.5, 11.0, 12.0], "log10_prefactor": 18.7}], "AlH3(N(CH3)3)*": [{"step": "AlH3(N(CH3)3)* → AlH2(N(CH3)3)* + H*", "rev-vdW-DF2": [0.34, 0.34, 9.8, 10.5, 11.0], "r²SCAN+rVV10": [0.35, 0.35, 9.7, 10.4, 10.9], "optB88-vdW": [0.36, 0.36, 9.6, 10.3, 10.8], "RPBE": [0.3, 0.3, 10.2, 10.8, 11.3], "bonds_at_the_saddle": "Al–H 2.75 Å", "log10_prefactor": 13.5}, {"step": "AlH3(N(CH3)3)* → AlH3* + N(CH3)3*", "values": "as above"}, {"step": "AlH3(N(CH3)3)* → AlH3(N(CH3)3)(g)", "rev-vdW-DF2": [1.6, 1.6, 1.2, 4.1, 6.1], "r²SCAN+rVV10": [1.83, 1.83, -1.2, 2.1, 4.4], "optB88-vdW": [1.53, 1.53, 2.0, 4.7, 6.6], "RPBE": [0.76, 0.76, 10.2, 11.5, 12.4], "log10_prefactor": 18.2}], "N(CH3)3*": [{"step": "N(CH3)3* → N(CH3)3(g)", "values": "as above"}, {"step": "N(CH3)3* → CH3N(CH2)CH3* + H*", "rev-vdW-DF2": [0.32, 1.51, -1.8, 0.7, 2.5], "r²SCAN+rVV10": [0.39, 1.55, -2.3, 0.3, 2.2], "optB88-vdW": [0.28, 1.57, -2.4, 0.2, 2.1], "RPBE": [0.43, 1.65, -3.3, -0.5, 1.5], "bonds_at_the_saddle": "C–H 1.50 Å", "log10_prefactor": 14.0}]}, "the_precursor_alone": {"gases_given_off_less_taken_up_per_nm2": {"AlF(g)": 6.5, "TaF5(g)": -5.6, "AlF3(g)": 0.56, "TaF4(g)": 0.38}, "left_on_each_nm2": {"F*": 5.9, "AlF3*": 4.1}, "one_of_its_routes": "TaF5(g) → Ta(s) + 5 F*", "steps": [{"step": "TaF5(g) → TaF5*", "values": "as above"}, {"step": "TaF5* → TaF4* + F*", "values": "as above"}, {"step": "TaF4* → TaF3* + F*", "values": "as above"}, {"step": "TaF3* → TaF2* + F*", "values": "as above"}, {"step": "TaF2* → TaF* + F*", "values": "as above"}, {"step": "TaF* → Ta* + F*", "values": "as above"}, {"step": "Ta* → Ta(s)", "values": "as above"}]}, "by_thermodynamics": {"about": "Each reactant's most favourable overall reaction by itself or with the film, whatever its rate, among the calculated solids and this network's gases, by rev-vdW-DF2's free energy at 300 °C.", "TaF5": {"reaction": "13/15 Al3Ta(s) + TaF5(g) → 14/15 Ta2Al(s) + 5/3 AlF3(s)", "electronic energy, and free energy at 200, 300 and 400 °C with each gas at 1 bar, in eV": {"rev-vdW-DF2": [-5.19, -3.97, -3.73, -3.49], "r²SCAN+rVV10": [-5.95, -4.73, -4.49, -4.26], "optB88-vdW": [-5.68, -4.45, -4.22, -3.98], "RPBE": [-3.37, -2.15, -1.91, -1.67]}, "agreement": "The functionals agree on the sign at 300 °C, where they differ by up to 2.58 eV, or 72% of its mean size."}, "AlH3(N(CH3)3)": {"reaction": "12/13 Al3Ta(s) + AlH3(N(CH3)3)(g) → 9/13 Al4C3(s) + AlN(s) + 12/13 TaC(s) + 6 H2(g)", "electronic energy, and free energy at 200, 300 and 400 °C with each gas at 1 bar, in eV": {"rev-vdW-DF2": [-2.83, -6.45, -6.98, -7.53], "r²SCAN+rVV10": [-2.88, -6.49, -7.02, -7.57], "optB88-vdW": [-3.27, -6.88, -7.42, -7.97], "RPBE": [-1.43, -5.05, -5.58, -6.13]}, "agreement": "The functionals agree on the sign at 300 °C, where they differ by up to 1.84 eV, or 27% of its mean size."}}, "decomposition_in_the_gas": {"method": "Single points in Gaussian bases in our DFT code, on PBE0-D3(BJ) structures, for the single steps that a search with the learned potential OrbMol-v2 found likeliest. Saddles have transition-state theory's rates, and bonds that break without one a ceiling, from rejoining at every collision. Surfaces, chains and routes of several steps aren't counted, and can be far faster. Against 5 measured rates of silanes' and aluminium alkyls' eliminations at high pressure, the rates were off by a mean factor of 18.1 in ωB97M-V, 19.8 in PBE0-D3(BJ) and 86.0 in r²SCAN-D4. So ωB97M-V missed our pass mark (tenfold, with differences under 50% off and 85% right in sign). No transition metal's rate was checked, nor the slowing at low pressure. These rates aren't in the simulation.", "TaF5": {"fastest_at_400_°C": "TaF5 → TaF4 + F", "doubts": ["Some of these results are doubtful; see the notes after them."], "log10 of a ceiling on the calculated channels' forward rate per second at 200, 300 and 400 °C": {"ωB97M-V": [-45.5, -34.5, -26.7], "PBE0-D3(BJ)": [-44.6, -33.7, -26.1], "r²SCAN-D4": [-46.8, -35.5, -27.6], "ωB97M(2)": [-45.9, -34.7, -26.9], "CCSD(T)": [-46.9, -35.4, -27.5]}, "notes_on_the_results": {"doubts": ["The splitting of Ta2F10 or Ta3F15 isn't counted as decomposition. The total lacks their reactions with each other, and the oligomers' own channels."]}}, "AlH3(N(CH3)3)": {"fastest_at_400_°C": "AlH3(N(CH3)3) → AlH3 + N(CH3)3", "log10 of a ceiling on the calculated channels' forward rate per second at 200, 300 and 400 °C": {"ωB97M-V": [2.3, 4.2, 5.3], "PBE0-D3(BJ)": [2.3, 4.2, 5.3], "r²SCAN-D4": [2.0, 4.1, 5.2], "ωB97M(2)": [2.2, 4.2, 5.3], "CCSD(T)": [2.1, 4.1, 5.3]}}}}, "simulated_growth": {"about": "Simulated every 25 °C. Growth is the metal's atoms a nm² in the last cycle, and counts from 0.15. It's unlimited, as in chemical vapour deposition, if it's over 30 or if a dose of the precursor by itself still deposits over a quarter as much after 200 to 1,900 s of it, on the shared steps, which lack any traps or routes that this cycle's add. That deposit may then still be changing, by tenfold or more. What one reactant deposits otherwise is named at about that share, and etching is a net loss of the metal. Such rates assume an endless supply of gas. Self-limited growth needn't be saturated, since the cycle may clear the residues that stop a reactant by itself. A window is where growth is self-limited, the metal's share of the deposit is within 9 at.% of the film's, the precursor doesn't go on depositing with its residues, and no foreign solid is named. One is named only if it's favoured at the end of every dose (in unlimited growth, of the precursor's), among the elements and the incomplete set of compounds, nearly all binary, that were calculated. The face also has to hold over one atom a nm² of each of its foreign elements, even if only in whole ligands, so a solid may be favoured within a window too. Of several, the one that gains most for each of its atoms is named, though another may be more stable. Where the cycles swing, and no solid passes that test in all of them, one that passes it in over half of them is named. All four functionals put every checked deposition from a halide, a carbonyl or RuO4 too far uphill, by about half of its enthalpy's mean size, so a lack of growth, or etching, may be false even where they agree.", "doubt": "No calculated solid limits how fast AlHF2 can leave, so that volatility is assumed. AlF or AlF3 or TaF4 leaves as fast as its vapour pressure in the model allows at 275 to 475 °C in rev-vdW-DF2; 300 and 425 to 625 °C in r²SCAN+rVV10; 275 to 375 and 425 to 525 °C in optB88-vdW; 175 to 225 °C in RPBE. That rate is an upper bound, and the pressure can be several powers of ten off, so any etching, onset or end of growth there is unsure. At 275 °C in optB88-vdW the cycles don't settle, but swing, and their mean is given. Such swings need the model's uniform layer, and may not be real.", "rev-vdW-DF2": {"outcomes": {"50 °C": "no growth of Al3Ta, with solid AlF3 favoured", "75 °C": "the cycles deposit an excess of the co-reactant's metal, with solid AlF3 favoured", "100 °C": "growth, off the film's composition, with solid AlF3 favoured; the co-reactant by itself, from the clean face, goes on depositing its own metal", "125 °C": "the cycles deposit an excess of the co-reactant's metal, off the film's composition, with solid AlF3 favoured; the co-reactant by itself, from the clean face, goes on depositing its own metal", "150 °C": "no growth of Al3Ta, with solid AlF3 favoured; the co-reactant by itself, from the clean face, goes on depositing its own metal", "175 °C": "the cycles deposit an excess of the co-reactant's metal, off the film's composition, with solid AlF3 favoured; a dose converts or removes nearly all of the main solid within reach, so the amounts may depend on that assumed depth; the co-reactant by itself, from the clean face, goes on depositing its own metal", "200 to 225 °C": "the cycles deposit an excess of the co-reactant's metal, off the film's composition; a dose converts or removes nearly all of the main solid within reach, so the amounts may depend on that assumed depth; the co-reactant by itself, from the clean face, goes on depositing its own metal", "250 to 325 °C": "the cycles deposit an excess of the co-reactant's metal, off the film's composition; the co-reactant by itself, from the clean face, goes on depositing its own metal", "350 to 650 °C": "the cycles deposit an excess of the co-reactant's metal, off the film's composition; a dose converts or removes nearly all of the main solid within reach, so the amounts may depend on that assumed depth; the co-reactant by itself, from the clean face, goes on depositing its own metal"}, "°C": [150, 200, 250, 300, 350], "Ta in a cycle": [0.17, 0, 7.1, 5.5, 4.8, 5.3, 9.3], "Ta from the precursor alone": [0, 0, 0.012, 0.023, 0.017, 0, 0], "at_50_°C_where_the_cycles_give_no_growth": {"left_on_each_nm2": {"AlH2F*": 12, "Al*": 7.8, "H*": 6.0, "TaF4*": 3.1}, "most_limiting_step": "AlHF2* → AlHF2(g), in the dose and purge of TaF5. Its barrier on the bare face is 2.09 eV. Made ten times faster both ways, it raises the growth a few cycles later from 0.0013 to 0.0021, the most of 4 tried that pile up no residue. Over the last 20 of 200 more cycles the mean growth is 0.0044 with that haste, and 0.0011 without."}}, "r²SCAN+rVV10": {"outcomes": {"50 to 100 °C": "no growth of Al3Ta, with solid AlF3 favoured", "125 to 200 °C": "the cycles deposit an excess of the co-reactant's metal, with solid AlF3 favoured; the co-reactant by itself, from the clean face, goes on depositing its own metal", "225 to 300 °C": "the cycles deposit an excess of the co-reactant's metal, off the film's composition, with solid AlF3 favoured; the co-reactant by itself, from the clean face, goes on depositing its own metal", "325 to 475 °C": "the cycles deposit an excess of the co-reactant's metal, off the film's composition; the co-reactant by itself, from the clean face, goes on depositing its own metal", "500 to 650 °C": "the cycles deposit an excess of the co-reactant's metal, off the film's composition; a dose converts or removes nearly all of the main solid within reach, so the amounts may depend on that assumed depth; the co-reactant by itself, from the clean face, goes on depositing its own metal"}, "°C": [150, 200, 250, 300, 350], "Ta in a cycle": [0.0051, 0, 0.07, 1.5, 5.0, 5.3, 4.0], "Ta from the precursor alone": [0, 0.0092, 0, 0, 0, 0, 0], "atoms from AlH3(N(CH3)3) alone, in one dose after a long exposure of the clean face": [0, 1.5, 48, 910, 11000, 79000, 380000], "still_changing_in_the_last_cycle": "125 °C", "at_100_°C_where_the_cycles_give_no_growth": {"left_on_each_nm2": {"Al*": 15, "AlH2F*": 12, "H*": 2.1, "TaF4*": 1.8}, "most_limiting_step": "The face is still slowly filling with F, of which the doses remove less than they bring."}}, "optB88-vdW": {"outcomes": {"50 to 75 °C": "no growth of Al3Ta, with solid AlF3 favoured", "100 to 125 °C": "growth, with solid AlF3 favoured; the co-reactant by itself, from the clean face, goes on depositing its own metal", "150 °C": "growth, off the film's composition, with solid AlF3 favoured; the co-reactant by itself, from the clean face, goes on depositing its own metal", "175 °C": "the cycles deposit an excess of the co-reactant's metal, off the film's composition, with solid AlF3 favoured; the co-reactant by itself, from the clean face, goes on depositing its own metal", "200 °C": "the cycles deposit an excess of the co-reactant's metal, off the film's composition, with solid AlF3 favoured; a dose converts or removes nearly all of the main solid within reach, so the amounts may depend on that assumed depth; the co-reactant by itself, from the clean face, goes on depositing its own metal", "225 to 250 °C": "the cycles deposit an excess of the co-reactant's metal, off the film's composition; a dose converts or removes nearly all of the main solid within reach, so the amounts may depend on that assumed depth; the co-reactant by itself, from the clean face, goes on depositing its own metal", "275 °C": "the cycles deposit an excess of the co-reactant's metal, off the film's composition, with solid AlF3 favoured; the co-reactant by itself, from the clean face, goes on depositing its own metal", "300 °C": "the cycles deposit an excess of the co-reactant's metal, off the film's composition; the co-reactant by itself, from the clean face, goes on depositing its own metal", "325 to 650 °C": "the cycles deposit an excess of the co-reactant's metal, off the film's composition; a dose converts or removes nearly all of the main solid within reach, so the amounts may depend on that assumed depth; the co-reactant by itself, from the clean face, goes on depositing its own metal"}, "°C": [150, 200, 250, 300, 350], "Ta in a cycle": [0.69, 5.0, 10, 6.3, 5.3, 6.9, 10], "Ta from the precursor alone": [0, 0, 0.017, 0.027, 0, 0, 0], "atoms from AlH3(N(CH3)3) alone, in one dose after a long exposure of the clean face": [0.22, 13, 280, 3000, 21000, 91000], "still_changing_in_the_last_cycle": "75 °C", "where_the_layer_swings_from_cycle_to_cycle_so_that_the_last_ones'_mean_is_given": "275 °C", "at_75_°C_where_the_cycles_give_no_growth": {"left_on_each_nm2": {"Al*": 17, "AlH2F*": 12, "TaF4*": 2.7, "H*": 2.5}, "most_limiting_step": "AlHF2* → AlHF2(g), in the dose and purge of TaF5. Its barrier on the bare face is 2.10 eV. Made ten times faster both ways, it raises the growth a few cycles later from 0.088 to 0.21, the most of 10 tried that pile up no residue. Over the last 20 of 200 more cycles the mean growth is 0.19 with that haste, and 0.088 without."}}, "RPBE": {"outcomes": {"50 to 75 °C": "no growth of Al3Ta", "100 to 150 °C": "growth; the co-reactant by itself, from the clean face, goes on depositing its own metal", "175 °C": "growth, off the film's composition; the co-reactant by itself, from the clean face, goes on depositing its own metal", "200 to 650 °C": "the cycles deposit an excess of the co-reactant's metal, off the film's composition; a dose converts or removes nearly all of the main solid within reach, so the amounts may depend on that assumed depth; the co-reactant by itself, from the clean face, goes on depositing its own metal"}, "°C": [150, 200, 250, 300, 350], "Ta in a cycle": [0.22, 6.3, 18, 18, 18, 18], "Ta from the precursor alone": [0.019, 0, 0, 0, 0, 0, 0], "atoms from AlH3(N(CH3)3) alone, in one dose after a long exposure of the clean face": [0.39, 8.3, 3500, 11000, 24000], "at_75_°C_where_the_cycles_give_no_growth": {"left_on_each_nm2": {"H*": 11, "TaF*": 5.0, "AlH3*": 4.6, "Al*": 3.5}}}, "rev-vdW-DF2, if every adsorbate crowds every other": {"50 °C": "no growth of Al3Ta, with solid AlF3 favoured", "75 to 100 °C": "no growth of Al3Ta", "125 °C": "self-limited growth, off the film's composition, with solid Ta2H (which is unstable to its elements at 300 °C, and so stands for an impure film) favoured", "150 °C": "growth, off the film's composition; the co-reactant by itself, from the clean face, goes on depositing its own metal", "175 to 200 °C": "growth; the co-reactant by itself, from the clean face, goes on depositing its own metal", "225 to 350 °C": "the cycles deposit an excess of the co-reactant's metal, off the film's composition; the co-reactant by itself, from the clean face, goes on depositing its own metal", "375 to 650 °C": "the cycles deposit an excess of the co-reactant's metal, off the film's composition; a dose converts or removes nearly all of the main solid within reach, so the amounts may depend on that assumed depth; the co-reactant by itself, from the clean face, goes on depositing its own metal"}, "rev-vdW-DF2, if a metal atom can join or leave the film with one halogen, as at a kink": {"50 to 75 °C": "no growth of Al3Ta, with solid AlF3 favoured", "100 to 150 °C": "no growth of Al3Ta, with solid AlF3 favoured; the co-reactant by itself, from the clean face, goes on depositing its own metal", "175 °C": "growth, with solid AlF3 favoured; the co-reactant by itself, from the clean face, goes on depositing its own metal", "200 to 250 °C": "no growth of Al3Ta, with solid AlF3 favoured; the co-reactant by itself, from the clean face, goes on depositing its own metal", "275 °C": "the cycles deposit an excess of the co-reactant's metal, off the film's composition, with solid AlF3 favoured; a dose converts or removes nearly all of the main solid within reach, so the amounts may depend on that assumed depth; the co-reactant by itself, from the clean face, goes on depositing its own metal", "300 °C": "the cycles deposit an excess of the co-reactant's metal, off the film's composition, with solid AlF3 favoured; the co-reactant by itself, from the clean face, goes on depositing its own metal", "325 to 650 °C": "the cycles deposit an excess of the co-reactant's metal, off the film's composition; a dose converts or removes nearly all of the main solid within reach, so the amounts may depend on that assumed depth; the co-reactant by itself, from the clean face, goes on depositing its own metal"}}, "one_simulated_cycle": {"about": "Only the largest amounts are given.", "doses": [{"dose": "TaF5", "gases_given_off_less_taken_up": {"H2(g)": 2.6, "AlHF2(g)": 0.36, "TaF5(g)": -0.15, "[TaF5]2(g)": -0.01}, "left_after_its_purge": {"Al*": 17, "AlF3*": 4.0, "TaF4*": 2.9, "H*": 2.1, "AlH2F*": 1.8, "TaHF4*": 0.28}, "change_in_solids": {"Al(s)": 0.64, "Al3Ta(s)": 0.14}}, {"dose": "AlH3(N(CH3)3)", "gases_given_off_less_taken_up": {"H2(g)": 19, "AlH3(N(CH3)3)(g)": -14, "N(CH3)3(g)": 14, "AlHF2(g)": 0.076}, "left_after_its_purge": {"Al*": 17, "AlH2F*": 4.0, "AlF3*": 3.2, "H*": 3.1, "TaF4*": 2.8, "TaHF4*": 0.4}, "change_in_solids": {"Al(s)": 13, "Al3Ta(s)": 0.036}}]}, "simulated_window_up_to_400_°C": {"rev-vdW-DF2": "none", "r²SCAN+rVV10": "none", "optB88-vdW": "none", "RPBE": "none", "agreement": "No functional has one.", "rev-vdW-DF2, if every adsorbate crowds every other": "none", "rev-vdW-DF2, if a metal atom can join or leave the film with one halogen, as at a kink": "none"}}